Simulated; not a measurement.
{"formula": "NH4Al(CO3)(OH)2", "space_group": "Pnma", "property": "refractive index and optical absorption", "method": {"name": "r²SCAN+rVV10 by independent particles, moved to HSE06's gap, without excitons, local fields, phonons or spin–orbit coupling", "program": "dft", "known_error": "In our tests on 54 crystals with direct gaps over 1.2 eV, it missed the refractive index measured below the gap by 3% on average, while Abbe numbers were about a quarter too high, and absorption near the edge was often only half the measured."}, "notes": ["Local fields would lower the index and the absorption most for light polarised perpendicular to its chains.", "The onsets share the error of HSE06's gap. In our tests on 19 crystals other than halides to which it gave over 6 eV, HSE06 missed the measured gap, mostly an edge of absorption, by 0.65 eV on average, and was usually too narrow.", "The remaining notes are on the crystal's structure and ground state.", "The gap in r²SCAN+rVV10 is typically 20 to 30% too narrow, by our tests."], "structure": {"cell": {"a": 5.7, "b": 6.488, "c": 11.863}, "sites": [["N", "4c", 0.2324, 0.25, 0.1041], ["H", "4c", 0.0561, 0.25, 0.0833], ["H", "4c", 0.334, 0.25, 0.0323], ["H", "8d", 0.2334, 0.6225, 0.6541], ["H", "8d", 0.2384, 0.5279, 0.8338], ["Al", "4c", 0.484, 0.25, 0.7504], ["C", "4c", 0.2375, 0.25, 0.5387], ["O", "4c", 0.0373, 0.25, 0.5911], ["O", "4c", 0.2424, 0.25, 0.4317], ["O", "4c", 0.4313, 0.25, 0.5945], ["O", "8d", 0.2337, 0.058, 0.7664]], "relaxed_in": "r²SCAN+rVV10", "starting_structure": "a calculated one from the Materials Cloud three-dimensional crystals database, as copied in the data set Massive Atomic Diversity"}, "values": {"refractive_index_at_long_wavelengths": 1.56, "electronic_permittivity": 2.43, "refractive_index_at_589_nm": 1.57, "refractive_index_at_589_nm_by_polarisation": {"along a": 1.59, "along b": 1.5, "along c": 1.62}, "birefringence_at_long_wavelengths": 0.115, "birefringence_at_589_nm": 0.12, "abbe_number": 78, "onset_of_direct_absorption_at_1_per_μm_eV": 8.11, "onset_above_band_gap_eV": 0.72, "onset_of_direct_absorption_at_10_per_μm_eV": 8.34, "direct_absorption_at_589_nm_per_μm": 0, "efficiency_of_an_ideal_solar_cell_0.5_μm_thick_by_direct_absorption_percent": 0.0}, "ground_state": {"method": "r²SCAN+rVV10", "program": "dft", "energy_above_hull_meV_per_atom": 0, "magnetic_order": "none"}, "notes_on_the_results": {"notes": ["Every transition is moved up by 1.41 eV, which makes the least direct gap 7.39 eV, as in HSE06. That is also its band gap.", "The transition across r²SCAN+rVV10's least direct gap, at Γ, is forbidden or nearly so: its Kane energy 2|p|²/m is under 0.01 eV. The first transition at that point whose mean Kane energy is 1 eV or more lies 0.89 eV higher.", "Direct absorption that is under 1 per μm, but can still matter in a thick piece, begins at the least direct gap of 7.39 eV.", "Some polarisation reaches 1 per μm at 7.93 eV, and at 8.29 eV all of them do, a spread of 0.36 eV. By axis, it is first reached at 7.93 eV along a, 8.29 eV along b and 8.03 eV along c. In between, the strongest absorption falls back to 1.1 per μm, at 8.04 eV.", "Up to 14 eV, the mean ε₂, smoothed, has a peak of 4.3 at 9.1 eV."]}, "run_times": {"this_property": ["HSE06 single point with band energies (56 atoms, 18 k-points, bands at 6 k-points): 45 s on 16 vCPUs (AMD EPYC).", "r²SCAN+rVV10 single point with independent-particle optics, 2 runs (56 atoms, 48 k-points): 19 s (1 k-point for the optics, 89 empty bands) and 3.1 min (125 empty bands) on 16 vCPUs (AMD EPYC).", "Together these used 67 vCPU-minutes."]}}